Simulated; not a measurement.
{"formula": "K2Sb4S7", "space_group": "C2/c", "property": "orbital make-up of the electronic states", "method": {"name": "r²SCAN+rVV10, with Löwdin's projections of the states", "program": "our DFT code", "known_error": "In our tests on 61 crystals, our DFT code and VASP agreed within 0.05 eV on a centre and 1 point on a share nine times in ten, but another choice of orbitals often changes a share by 10 to 60% of itself, and typically moves a centre by 0.1 eV, or by 0.3 for an early metal's d and 0.7 for a metal's p."}, "notes": ["Our DFT code projects the states on free atoms' orbitals, made orthogonal by Löwdin's method, and our own script averages over energy, so counts and shares are approximate.", "A shell's centre is the mean energy of the middle 80% of its filled states, over all its element's atoms, and its marks are the means around their 10% and 90% points. Its count includes its share of the bonds, so a formally empty shell has one too.", "Energies are from the valence-band top, and states are counted down to −17 eV. A shell may have gaps between its marks, so its centre is a mean and needn't be a level. Weight in a distant band can pull a mark far out, and the centre too.", "The shares of the highest filled and the lowest empty state are means over any states that are degenerate with them. Those within 0.3 eV can differ, since a flatter band nearby can outweigh that state.", "The rest of the states lies in shells that aren't named, such as most elements' outer s, or in no orbital, as between the atoms. Most metals' empty p shells aren't projected on, so their neighbours' counts and shares take in part of that weight.", "These states are calculated without spin–orbit coupling, which would split Sb 5p.", "The remaining notes are on the crystal's structure and ground state.", "The gap in r²SCAN+rVV10 is typically 20 to 30% too narrow, by our tests."], "values": {"filled_shells": {"K 3p": {"electrons_per_atom": 6.0, "centre_eV": -13.06, "lower_mark_eV": -13.3, "upper_mark_eV": -12.7}, "Sb 5s": {"electrons_per_atom": 1.8, "centre_eV": -8.14, "lower_mark_eV": -13.5, "upper_mark_eV": -1.3}, "Sb 5p": {"electrons_per_atom": 2.5, "centre_eV": null, "lower_mark_eV": null, "upper_mark_eV": -1.1}, "S 3p": {"electrons_per_atom": 4.7, "centre_eV": -2.23, "lower_mark_eV": -5.4, "upper_mark_eV": -0.6}}, "shares_within_0.3_eV_of_the_valence_band_top_percent": {"S 3p": 71, "Sb 5p": 14, "Sb 5s": 12, "the rest": 3}, "shares_within_0.3_eV_of_the_conduction_band_bottom_percent": {"Sb 5p": 49, "S 3p": 32, "Sb 5s": 7, "the rest": 12}, "shares_of_the_highest_filled_state_percent": {"S 3p": 67, "Sb 5p": 19, "Sb 5s": 12, "the rest": 2}, "shares_of_the_lowest_empty_state_percent": {"Sb 5p": 49, "S 3p": 32, "Sb 5s": 7, "the rest": 12}}, "structure": {"cell": {"a": 10.017, "b": 7.963, "c": 17.625, "beta": 95.48}, "sites": [["K", "8f", 0.1642, 0.1144, 0.205], ["Sb", "8f", 0.0059, 0.3745, 0.6191], ["Sb", "8f", 0.1725, 0.0272, 0.4678], ["S", "4e", 0, 0.4918, 0.25], ["S", "8f", 0.0265, 0.2033, 0.0391], ["S", "8f", 0.1163, 0.1246, 0.8438], ["S", "8f", 0.2275, 0.247, 0.6293]], "relaxed_in": "r²SCAN+rVV10", "starting_structure": "a measured one from the Crystallography Open Database"}, "ground_state": {"method": "r²SCAN+rVV10", "program": "our DFT code", "energy_above_hull_meV_per_atom": 0, "magnetic_order": "none"}, "notes_on_the_results": {"notes": ["Part of Sb 5p lies far down, among the s bands, which pull its lower mark down to −11.9 eV, and can pull its centre too, which comes out at −4.05 eV, so neither is given as a value.", "The highest energy at which K 3p holds most of the states is −12.82 eV, with no empty range between that and the next filled states.", "The remaining notes are on the crystal's structure and ground state.", "An estimate puts this formula's other structure higher. It rests on a stored DFT result in our DFT code's r²SCAN, shifted by a fit to the scale of our DFT code's r²SCAN+rVV10. Only the shift depends on a structure that a learned potential relaxed."]}, "run_times": {"this_property": ["Our DFT code, r²SCAN+rVV10 single point with density of states (26 atoms, 48 k-points, 324-point k-mesh for the density of states): 81 s on 16 vCPUs (AMD EPYC)."]}}